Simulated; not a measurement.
{"formula": "Ag5As", "space_group": "Cm", "property": "relaxed structure and formation energy", "method": {"name": "r²SCAN", "program": "dft", "known_error": "On alloys and other crystals with few anions or none in our tests, it missed measured formation enthalpies by 0.05 eV per atom and volumes by 1.5% on average. Its competing phases and elements may have used any of our builds. Put on one zero, their energies agreed within 0.13 meV per atom in nine of ten, but about one magnetic run in fifty ended in another state."}, "notes": ["A learned potential took the relaxation's first steps, and DFT finished it. No distortion of lower symmetry was looked for, except any that an order of spins or orbitals brings, so the crystal may be unstable against one.", "The hull is built from a list of measured and predicted phases of these elements, in the same method. Most of those were relaxed by a learned potential and then loosely by DFT, which in a few left the potential's cell as it was.", "In our tests the cohesive energies of 22 transition metals missed by 0.4 eV per atom on average, and a compound carries its elements' errors in proportion.", "The states at the Fermi level are averaged over about 0.1 eV.", "A label such as Ag1 counts that element's sites, in the structure's order.", "The formation energy is relative to fcc Ag and black As (not its usual form).", "Our list of phases has no other structure of this formula, so none was compared."], "structure": {"cell": {"a": 10.776, "b": 2.909, "c": 6.962, "beta": 104.37}, "sites": [["Ag", "2a", 0, 0, 0], ["Ag", "2a", 0.0515, 0, 0.6099], ["Ag", "2a", 0.3291, 0, 0.6672], ["Ag", "2a", 0.3915, 0, 0.2847], ["Ag", "2a", 0.6655, 0, 0.3348], ["As", "2a", 0.725, 0, 0.9547]], "relaxed_in": "r²SCAN", "before_relaxation": {"source": "a calculated one from the Alexandria database", "space_group": "Cm", "cell": {"a": 10.891, "b": 2.943, "c": 7.032, "beta": 104.75}, "sites": [["Ag", "2a", 0, 0, 0], ["Ag", "2a", 0.05, 0, 0.6097], ["Ag", "2a", 0.3276, 0, 0.6677], ["Ag", "2a", 0.3887, 0, 0.2809], ["Ag", "2a", 0.6644, 0, 0.3339], ["As", "2a", 0.7229, 0, 0.9506]]}}, "values": {"formation_energy_eV_per_atom": 0.073, "energy_above_hull_meV_per_atom": 73, "cohesive_energy_eV_per_atom": 2.8, "band_gap_eV": 0.0, "states_at_fermi_level_per_eV_per_atom": 0.25, "unenhanced_sommerfeld_coefficient_mJ_per_K2_per_mol_of_atoms": 0.6, "density_g_per_cm3": 9.65, "volume_Å3_per_atom": 17.62, "magnetic_order": "none", "dimensions_of_bonding": 3, "is_polar": true, "nearest_neighbours_Å": {"Ag–As": 2.87, "Ag–Ag": 2.88}, "neighbours": {"Ag1": "3 As (1 at 2.90 and 2 at 2.91 Å) and 9 Ag at 2.90 to 2.96 Å", "Ag2": "10 Ag at 2.88 to 2.92 Å and 2 As at 3.02 Å", "Ag3": "10 Ag at 2.90 to 2.96 Å and 2 As at 2.91 Å", "Ag4": "10 Ag at 2.88 to 2.93 Å and 2 As at 2.93 Å", "Ag5": "1 As at 2.87 Å and 11 Ag at 2.89 to 2.94 Å", "As": "10 Ag at 2.87 to 3.02 Å and 2 As at 2.91 Å"}, "lowest_mixture_of_other_formulas": [{"formula": "Ag", "share_of_atoms": 0.833}, {"formula": "As", "share_of_atoms": 0.167}], "energy_above_that_mixture_meV_per_atom": 73}, "notes_on_the_results": {"notes": ["Through its 3 As, Ag1 shares edges with 3 Ag, and corners with 21 Ag (Ag–As–Ag 60 to 148°). Through their 2 As, Ag2 to Ag4 each share edges with 3 Ag, and corners with 12 Ag (Ag–As–Ag 57 to 179°). Through its 1 As, Ag5 shares corners with 9 Ag (Ag–As–Ag 61 to 148°).", "No lower state came from starting with parallel or opposed spins.", "Its electrons could fill whole bands, but these overlap the next by at least 1.94 eV."]}, "run_times": {"relaxation_and_ground_state": ["The learned potential PET-MAD, first guess at the structure, which DFT may not use (6 atoms): 8 s on 4 vCPUs (AMD EPYC).", "r²SCAN single point, 8 runs (6 atoms): from 13 s (384 k-points, light settings) to 58 s (960 k-points) on 4 vCPUs, summing to 3.9 min.", "r²SCAN single point, 4 runs (12 atoms, spin-polarised, light settings): from 23 s (200 k-points) to 51 s (192 k-points) on 16 vCPUs (Intel Xeon), summing to 2.3 min.", "r²SCAN relaxation, 2 runs (6 atoms): 12 s (400 k-points, 5 steps) and 25 s (960 k-points, 4 steps) on 16 vCPUs (Intel Xeon).", "r²SCAN single point with band energies (6 atoms, 480 k-points, bands at 614 k-points): 22 s on 16 vCPUs (Intel Xeon).", "Together these used 69 vCPU-minutes."]}}